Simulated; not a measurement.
{"formula": "MgCdSe2", "space_group": "P3m1", "property": "point defect", "of": {"defect": "Cd on Se's site", "site": ["Se", "1a", 0, 0, 0.6285]}, "method": {"name": "HSE06 supercell at one k-point, with the atoms held where r²SCAN+rVV10 left them after a search in PBEsol, and corrected for its size", "program": "VASP 6.6.1, with our DFT code for the band gap and the permittivities, and pydefect 0.10.1 for the correction"}, "notes": ["Charges from +2 to −4 were calculated, in a supercell of 48 atoms whose images lie 11.0 Å apart. There, at one mean-value k-point, away from Γ, VASP relaxed 21 defect structures with PBEsol, and then, with r²SCAN+rVV10, the best at each charge that the defect held. A relaxation stops, often at its first step in the second functional, once it is predicted to gain under 4 meV more in the first or 8 meV in the second, and that gain is counted. One that runs out of steps may have up to 50 meV left. The size correction (after Kumagai and Oba) uses a static permittivity of 7.8 to 8.2 by axis. Of two sites it is on the one that is lowest at a charge of −4, by 1.25 eV in PBEsol. Its other charges were started only there, and on another site its levels may differ.", "Only the nearest neighbours are listed, so longer bonds may be left out.", "The remaining notes are on the crystal's structure and ground state.", "The gap in r²SCAN+rVV10 is typically 20 to 30% too narrow, by our tests."], "caution": "Some of these results are doubtful; see the notes after them.", "values": {"host_band_gap_eV": 2.36, "stable_charges": [2, 1, 0], "transition_levels": [{"charges": "+2/+1", "above_valence_band_eV": 1.77, "below_conduction_band_eV": 0.59}, {"charges": "+1/0", "above_valence_band_eV": 1.84, "below_conduction_band_eV": 0.52}]}, "structure": {"cell": {"a": 4.262, "c": 6.922}, "sites": [["Mg", "1a", 0, 0, 0], ["Cd", "1b", "1/3", "2/3", 0.4932], ["Se", "1a", 0, 0, 0.6285], ["Se", "1b", "1/3", "2/3", 0.1111]], "relaxed_in": "r²SCAN+rVV10", "starting_structure": "a calculated one from the Open Quantum Materials Database"}, "ground_state": {"method": "r²SCAN+rVV10", "program": "our DFT code", "energy_above_hull_meV_per_atom": 13, "magnetic_order": "none"}, "notes_on_the_results": {"notes": ["VASP then ran HSE06 on four of the defect's structures and on the perfect cell, with the atoms held. Those are the states that were stable in r²SCAN or might become so, and the hybrid hasn't tested any other charge. The valence-band top is the perfect cell's highest level, moved by r²SCAN's step from its k-point to the true top, and the gap of 2.4 eV is HSE06's by our DFT code.", "As the Fermi level rises through the gap, the defect's charge goes from +2 to +1, then 0. (+2/+1) lies 1.77 eV above the valence-band top and 0.59 eV below the conduction-band bottom. (+1/0) lies 1.84 eV above the valence-band top and 0.52 eV below the conduction-band bottom. No negative state was found to be stable in the gap (though the crossing (0/−1) lies only 0.47 eV inside the conduction band).", "Counting from the valence-band top, the study from r²SCAN+rVV10's energies, in the same gap, has (+2/+1) at 1.56 eV; (+1/0) at 1.72 eV.", "At a charge of 0, it has 3 Cd at 2.74 to 3.11 Å and 1 Mg at 3.23 Å, where Se had 1 Mg at 2.57 Å and 3 Cd at 2.63 Å, and lies 1.0 Å off the site, and one Mg atom has moved 1.5 Å away from the defect's site. At a charge of +1, with one unpaired electron and 48% of the atoms' spin on three Cd, it has 3 Cd at 2.88 to 3.05 Å, 1 Se at 3.13 Å and 1 Mg at 3.24 Å, where Se had 1 Mg at 2.57 Å and 3 Cd at 2.63 Å, and lies 1.0 Å off the site, and one Mg atom has moved 1.5 Å away from the defect's site. At a charge of +2, it has 2 Cd at 2.93 Å, 1 Mg at 3.23 Å and 2 Se at 3.24 Å, where Se had 1 Mg at 2.57 Å and 3 Cd at 2.63 Å (of which 1 Cd is now 3.86 Å away), and lies 1.0 Å off the site, and one Mg atom has moved 1.5 Å away from the defect's site.", "The charge +1 is stable by only 0.04 eV, which is within this method's error, so it may not be stable at all."], "on_the_method": {"known_error": "This sort of defect wasn't checked systematically, but donors' levels deeper than 0.1 eV were 0.3 eV from measured ones on average, and anion vacancies' 0.5 eV."}}, "run_times": {"this_property": ["Our DFT code, r²SCAN single point, 2 runs (4 atoms): 7 s (108 k-points) and 9 s (450 k-points) on 4 vCPUs (AMD EPYC).", "Our DFT code, r²SCAN single point with band energies, 2 runs (4 atoms, 108 k-points): 6 s (bands at 3 k-points) and 8 s (bands at 69 k-points) on 4 vCPUs (AMD EPYC).", "Our DFT code, HSE06 single point (4 atoms, 108 k-points): 12 s on 16 vCPUs (Intel Xeon).", "Our DFT code, r²SCAN single point with band energies (4 atoms, 240 k-points, bands at 4 k-points): 10 s on 4 vCPUs (Intel Xeon).", "Our DFT code, r²SCAN DFPT Γ-point phonons, permittivity and Born charges with their ground state (4 atoms, 196 k-points, further k-points of its own for the field's response): 58 s on 4 vCPUs (Intel Xeon).", "pydefect, finite-size charge corrections, 26 runs: 2 to 4 s each on 4 vCPUs, summing to 56 s.", "Its runs, timed or not, include those on the perfect crystal, and the semilocal search for the defect's structures."]}}